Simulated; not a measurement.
{"property": "core-level binding energies and their shifts (XPS)", "surface": "bare Ta(110)", "species": "BCl3 (boron trichloride), after a reaction on the surface. It is split into BCl (bonded to the surface's Ta) and 2 × Cl (bonded to the surface's Ta). Within the adsorbate 2 B–Cl bonds opened.", "structure_from": "r²SCAN+rVV10 in our DFT code relaxed it, after a search with a learned potential. That search was for the whole adsorbate and met this product on the way, so other products may lie lower, and the barrier to it wasn't calculated. In that functional it lies at -5.56 eV from the clean slab and the free adsorbate.", "series": ["Core levels of the products of the adsorption of chlorinating gases on bare Ta(110), changing the gas", "Core levels of the products of the adsorption of BCl3 on the close-packed faces of bare metals, changing the metal"], "slab": "The slab was cut from the bulk crystal, with 4 atomic layers. The lowest 2 are held at the bulk's places. Here its cell has 64 Ta, B and 3 Cl in all, on 1.23 nm², which makes 0.81 of the added species per nm².", "definition": "A binding energy is the energy that takes one electron out of that atom's core shell, with the other electrons relaxed and the nuclei held, as in the main line of an X-ray photoelectron spectrum (XPS). It counts from the Fermi level. For a shift from a gas, the clean face's work function is added. A shift is this line less the other, so that a positive one is a higher binding energy. Its initial-state part is the change in the depth of the shell's Kohn–Sham level without a hole, and its final-state part is the rest, which is negative where the hole is better screened. Satellites, multiplets and vibrations are left out.", "method": "Plane-wave PAW DFT in VASP 6.6.1, in r²SCAN, RPBE and PBEsol, all on that one structure, with a cutoff of 450 eV, real-space projectors, Gaussian smearing of 0.15 eV, a shifted 3×3 mesh, and the Coulomb kernel cut off across the vacuum. The PAW files are Ta_pv, B and Cl_GW. Each energy is the difference of two self-consistent total energies, with and without the hole (ΔSCF). The hole is spherical and has no spin, and the rest of the core is frozen. The runs have no spin. The electron goes to the Fermi level. Our own classical correction, for a charge and its mirror image with the calculated dipole, takes out the repulsion of the hole's periodic images. Charges are Bader's, from critic2, and count the hole's own. They're only a rough guide to a shift, since a hole makes its atom's basin swell, and the border between two atoms of one element moves easily. So a species' gain of Bader electrons overstates what the hole draws from the slab, most of all where its atom is bonded to the surface. A bond here is a distance within about 0.4 Å of the sum of two covalent radii.", "scale": "The calculation gives only differences, so each functional is made to match one measured line of each element, which no shift depends on: B 1s at 199.98 eV in BCl3 gas (as given by Beach, 1985); Cl 2p3/2 at 207.39 eV in HCl gas (as given by Beach, 1985); Ta 4f7/2 at 21.6 eV from the Fermi level in tantalum (as given by the X-Ray Data Booklet).", "known_errors": "Our lab check was on faces of metals, clean and with atoms or small molecules. r²SCAN missed 19 measured shifts of the substrate's own top atoms by 0.07 eV on average, or 20% of their mean size (RPBE by 0.06 eV and PBEsol by 0.06 eV), and by 0.1 at most, and had the right sign in 15 of the 15 of 0.2 eV or more. It missed 34 binding energies by 0.20 eV on average, or 0.05% (RPBE by 0.26 eV and PBEsol by 0.27 eV), and by 0.7 at most. In a change of those from one species or surface to another it missed by 0.29 eV, or 23% of the changes' mean size. That met our own marks. It had no case like this one, with such a species on this sort of substrate, so these values' errors may be larger. On the molecules by which we chose the PAW files, r²SCAN's shifts differed on average from those of all-electron PySCF, whose whole core relaxes, by 0.10 eV for B (3%; 5 molecules; 0.12 eV in the final-state part alone), 0.09 eV for Cl (3%; 7 molecules; 0.03 eV in the final-state part alone) and 0.19 eV for Ta (6%; 3 molecules; 0.07 eV in the final-state part alone). In tests on Al, Cu or Ru, a line moved by 0.02 eV on average and 0.07 at most with the holes twice as far apart, at the same coverage (6 holes, in PBEsol); by 0.01 eV on average and 0.02 at most with a finer k-mesh (6 holes, in PBEsol); by 0.04 eV on average and 0.14 at most with a cutoff of 600 eV and exact projectors (6 holes, in r²SCAN). At the top of a tall species the holes' distance moved one by 0.11 eV. No thicker slab of a metal was tested. No shift of a surface species from a free molecule was checked against measurements, and such a one also has the error of the face's vacuum level. The lines are for this coverage, and include the field of the species in the other cells. In three PBEsol tests outside metals, a quarter of the coverage moved a line by 0.14 to 0.37 eV, or 14 to 27% of the species' change to the vacuum level. A line also depends on its structure: bonds 0.02 Å shorter moved one molecule's Hf 4f by 0.22 eV.", "substrate": {"about": "Its own lines are of a hole in a supercell of 64 atoms of the bulk crystal, at the slab's calculated lattice. The scales' crystals have lattices of their own, so even a pure metal's line can differ a little from the one that sets its scale.", "binding_energy_eV": {"Ta 4f7/2": {"r²SCAN": 21.57, "RPBE": 21.57, "PBEsol": 21.57}}, "clean_face's_work_function_eV": {"r²SCAN": 4.89, "RPBE": 4.66, "PBEsol": 4.88}, "work_function_with_the_species_in_r²SCAN_eV": 4.84}, "lines": [{"line": "B 1s", "atom": "B1", "which_is": "B in BCl, bonded to Cl, and to 4 Ta of the surface", "atoms_like_it_with_itself": 1, "bond_lengths_ang": {"Cl": [1.77], "surface Ta": [2.23, 2.26, 2.59, 2.72]}, "height_over_the_clean_face's_outermost_heavy_atom_ang": 1.5, "binding_energy_eV": {"r²SCAN": 188.0, "RPBE": 188.46, "PBEsol": 188.52}, "shifts": [{"from": "free BCl3's B bonded to 3 Cl", "eV": {"r²SCAN": -7.09, "RPBE": -6.87, "PBEsol": -6.57}, "initial-state_part_in_r²SCAN_eV": -2.99, "final-state_part_in_r²SCAN_eV": -4.1}], "in_r²SCAN": {"bader_charge_without_and_with_the_hole_e": [-0.13, -0.92], "species'_gain_of_bader_electrons_with_the_hole": 1.35, "correction_for_the_hole's_images_already_included_eV": 0.0}}, {"line": "Cl 2p3/2", "atom": "Cl2", "which_is": "Cl, bonded to 3 Ta of the surface", "atoms_like_it_with_itself": 2, "bond_lengths_ang": {"surface Ta": [2.52, 2.54, 2.67]}, "height_over_the_clean_face's_outermost_heavy_atom_ang": 1.9, "binding_energy_eV": {"r²SCAN": 199.62, "RPBE": 199.65, "PBEsol": 199.67}, "shifts": [{"from": "free BCl3's Cl bonded to B", "eV": {"r²SCAN": -2.37, "RPBE": -2.48, "PBEsol": -2.32}, "initial-state_part_in_r²SCAN_eV": 0.95, "final-state_part_in_r²SCAN_eV": -3.32}], "in_r²SCAN": {"bader_charge_without_and_with_the_hole_e": [-0.7, -0.15], "species'_gain_of_bader_electrons_with_the_hole": 0.5, "range_of_the_like_atoms'_initial-state_shifts_from_this_one_eV": [0.0, 0.11], "correction_for_the_hole's_images_already_included_eV": 0.0}}, {"line": "Cl 2p3/2", "atom": "Cl3", "which_is": "Cl in BCl, bonded to B", "atoms_like_it_with_itself": 1, "bond_lengths_ang": {"B": [1.77]}, "height_over_the_clean_face's_outermost_heavy_atom_ang": 3.3, "binding_energy_eV": {"r²SCAN": 198.48, "RPBE": 198.56, "PBEsol": 198.56}, "shifts": [{"from": "free BCl3's Cl bonded to B", "eV": {"r²SCAN": -3.5, "RPBE": -3.56, "PBEsol": -3.42}, "initial-state_part_in_r²SCAN_eV": -0.5, "final-state_part_in_r²SCAN_eV": -3.0}], "in_r²SCAN": {"bader_charge_without_and_with_the_hole_e": [-0.73, -0.1], "species'_gain_of_bader_electrons_with_the_hole": 0.84, "correction_for_the_hole's_images_already_included_eV": -0.03}}, {"line": "Ta 4f7/2", "atom": "Ta4", "which_is": "surface Ta bonded to 10 Ta, and to B and Cl of the species", "atoms_like_it_with_itself": 1, "bond_lengths_ang": {"Ta": "2.77 to 3.39", "species B": [2.23], "species Cl": [2.54]}, "height_over_the_clean_face's_outermost_heavy_atom_ang": 0.1, "binding_energy_eV": {"r²SCAN": 21.84, "RPBE": 21.82, "PBEsol": 21.81}, "shifts": [{"from": "the substrate's own line", "eV": {"r²SCAN": 0.28, "RPBE": 0.25, "PBEsol": 0.25}, "initial-state_part_in_r²SCAN_eV": 0.26, "final-state_part_in_r²SCAN_eV": 0.02}], "in_r²SCAN": {"bader_charge_without_and_with_the_hole_e": [0.34, -0.38], "correction_for_the_hole's_images_already_included_eV": 0.0}}, {"line": "Ta 4f7/2", "atom": "Ta5", "which_is": "surface Ta bonded to 10 Ta, and to B and Cl of the species", "atoms_like_it_with_itself": 1, "bond_lengths_ang": {"Ta": "2.77 to 3.38", "species B": [2.59], "species Cl": [2.66]}, "height_over_the_clean_face's_outermost_heavy_atom_ang": 0.1, "binding_energy_eV": {"r²SCAN": 22.13, "RPBE": 22.1, "PBEsol": 22.11}, "shifts": [{"from": "the substrate's own line", "eV": {"r²SCAN": 0.57, "RPBE": 0.54, "PBEsol": 0.54}, "initial-state_part_in_r²SCAN_eV": 0.67, "final-state_part_in_r²SCAN_eV": -0.1}], "in_r²SCAN": {"bader_charge_without_and_with_the_hole_e": [0.35, -0.35], "correction_for_the_hole's_images_already_included_eV": 0.0}}, {"line": "Ta 4f7/2", "atom": "Ta6", "which_is": "surface Ta bonded to 10 Ta, and to Cl of the species", "atoms_like_it_with_itself": 4, "bond_lengths_ang": {"Ta": "2.75 to 3.47", "species Cl": [2.55]}, "height_over_the_clean_face's_outermost_heavy_atom_ang": 0.1, "binding_energy_eV": {"r²SCAN": 22.06, "RPBE": 22.03, "PBEsol": 22.03}, "shifts": [{"from": "the substrate's own line", "eV": {"r²SCAN": 0.5, "RPBE": 0.46, "PBEsol": 0.47}, "initial-state_part_in_r²SCAN_eV": 0.6, "final-state_part_in_r²SCAN_eV": -0.1}], "in_r²SCAN": {"bader_charge_without_and_with_the_hole_e": [0.08, -0.59], "range_of_the_like_atoms'_initial-state_shifts_from_this_one_eV": [-0.09, 0.01], "correction_for_the_hole's_images_already_included_eV": 0.0}}, {"line": "Ta 4f7/2", "atom": "Ta7", "which_is": "surface Ta bonded to 10 Ta, and to B of the species", "atoms_like_it_with_itself": 1, "bond_lengths_ang": {"Ta": "2.73 to 3.39", "species B": [2.26]}, "height_over_the_clean_face's_outermost_heavy_atom_ang": 0.0, "binding_energy_eV": {"r²SCAN": 21.65, "RPBE": 21.64, "PBEsol": 21.65}, "shifts": [{"from": "the substrate's own line", "eV": {"r²SCAN": 0.09, "RPBE": 0.08, "PBEsol": 0.08}, "initial-state_part_in_r²SCAN_eV": 0.1, "final-state_part_in_r²SCAN_eV": -0.01}], "in_r²SCAN": {"bader_charge_without_and_with_the_hole_e": [0.1, -0.63], "correction_for_the_hole's_images_already_included_eV": 0.0}}, {"line": "Ta 4f7/2", "atom": "Ta8", "which_is": "surface Ta bonded to 10 Ta, and to B of the species", "atoms_like_it_with_itself": 1, "bond_lengths_ang": {"Ta": "2.80 to 3.33", "species B": [2.72]}, "height_over_the_clean_face's_outermost_heavy_atom_ang": 0.0, "binding_energy_eV": {"r²SCAN": 22.02, "RPBE": 21.99, "PBEsol": 22.0}, "shifts": [{"from": "the substrate's own line", "eV": {"r²SCAN": 0.45, "RPBE": 0.43, "PBEsol": 0.44}, "initial-state_part_in_r²SCAN_eV": 0.57, "final-state_part_in_r²SCAN_eV": -0.12}], "in_r²SCAN": {"bader_charge_without_and_with_the_hole_e": [0.11, -0.61], "correction_for_the_hole's_images_already_included_eV": 0.0}}], "agreement_of_the_functionals": {"shifts_whose_sign_they_agree_on": 7, "shifts_whose_sign_they_disagree_on": 0, "other_shifts_within_0.1_eV_of_zero_in_one_or_more": 1, "their_mean_span": "0.12 eV, or 6% of the shifts' mean size"}, "clean_face's_top_atoms'_binding_energies_in_r²SCAN_eV": ["Ta bonded to 10 Ta, 0.0 Å deep: 21.91", "Ta bonded to 14 Ta, 2.2 Å deep: 21.58"], "structure": {"about": "In Å, with z along the outward normal. The atoms with lines are numbered, and the rest of the species and the slab's nearest atoms follow.", "cell_ang": [[11.41, 0.0, 0.0], [-3.803, 10.757, 0.0], [0.0, 0.0, 21.0]], "atoms": ["B1 0.00 0.00 0.00", "Cl2 2.35 2.52 0.38", "Cl3 -0.12 -0.12 1.76", "Ta4 0.97 1.41 -1.44", "Ta5 1.79 -1.24 -1.41", "Ta6 2.80 -4.05 -1.43", "Ta7 -1.01 -1.35 -1.50", "Ta8 -1.85 1.37 -1.46", "Cl 3.42 -2.36 0.37", "Ta 2.94 4.17 -1.43", "Ta 4.81 -1.23 -1.43", "Ta 3.90 1.39 -1.48", "Ta -1.90 -2.65 -3.73", "Ta 3.76 -6.62 -1.51", "Ta 1.92 2.74 -3.70", "Ta -0.95 2.73 -3.72", "Ta 1.90 -5.34 -3.75", "Ta -2.85 0.06 -3.74", "Ta -0.01 -4.02 -1.54", "Ta -0.01 0.04 -3.74", "Ta -3.83 -1.31 -1.52", "Ta 2.86 0.03 -3.70", "Ta 0.96 -2.63 -3.73", "Ta 3.80 -2.64 -3.68", "Ta -4.74 1.35 -1.48", "Ta -2.83 4.11 -1.48", "Ta 5.74 -4.01 -1.51", "Ta -2.87 -4.03 -1.49", "Ta 4.76 -5.33 -3.72", "Ta -3.79 2.73 -3.72"]}, "run_times": ["the ground state of a slab in VASP, in PBEsol and then RPBE and then r²SCAN (68 atoms): 1,564 s on 16 vCPUs (Intel Xeon).", "a core hole of a slab in VASP, in PBEsol and then RPBE and then r²SCAN, 8 runs (68 atoms): 1,904 to 3,333 s each on 16 vCPUs (AMD EPYC, Intel Xeon)."]}